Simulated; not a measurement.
{"formula": "Ti10RhSb5", "space_group": "I422", "property": "Mössbauer parameters", "of": {"nucleus": "121Sb"}, "method": {"name": "r²SCAN", "program": "dft", "known_error": "In our tests its isomer shifts missed 16 measured ones by 0.5 mm/s on average, and its quadrupole couplings missed 83 measured ones of various elements, three of them Sb's, by 10% in the median."}, "notes": ["The parameters are for atoms at rest. Velocities are for the γ ray of 37.13 keV. The coupling is eQVzz, for the ground level's tabulated quadrupole moment Q of −543 mb (Stone, IAEA, INDC(NDS)-0833, 2021). A site's number counts its element's sites in the structure's order.", "The isomer shift is against InSb, from the density at the nucleus by a straight line that is fitted to the measured shifts of 16 sites. In our tests that line put InSb itself at +0.47 mm/s, and not at zero. How well it ranks similar crystals hasn't been tested.", "Spin–orbit coupling is left out, which can move the gradients at and beside Sb. In our tests it moved some heavy elements' by next to nothing, and Bi's in Bi₂Se₃ by over half."], "structure": {"cell": {"a": 10.472, "c": 5.268}, "sites": [["Ti", "4c", 0, 0.5, 0], ["Ti", "16k", 0.0763, 0.2214, 0.7554], ["Rh", "2a", 0, 0, 0], ["Sb", "2b", 0, 0, 0.5], ["Sb", "8j", 0.3368, 0.8368, 0.25]], "relaxed_in": "r²SCAN", "starting_structure": "a calculated one, made by putting other elements into a structure from the Materials Project or the Crystallography Open Database and relaxing it with the learned potential PET-OMat"}, "values": {"sites": {"Sb1": {"isomer_shift_mm_per_s": 2.78, "quadrupole_coupling_mm_per_s": -0.99, "Vzz_1e21_V_per_m2": 2.26, "asymmetry": 0, "Vzz_axis": "along c (towards a neighbouring Rh)"}, "Sb2": {"isomer_shift_mm_per_s": 2.27, "quadrupole_coupling_mm_per_s": -5.76, "Vzz_1e21_V_per_m2": 13.1, "asymmetry": 0.63, "Vzz_axis": "at 62° to its shortest bond (to Ti)"}}, "mean_isomer_shift_mm_per_s": 2.37}, "ground_state": {"method": "r²SCAN", "program": "dft", "energy_above_hull_meV_per_atom": 8, "magnetic_order": "none"}, "notes_on_the_results": {"notes": ["By Löwdin's projections, Sb1's valence shell holds 1.48 s and 3.82 p electrons, of which the p orbital along the axis of Vzz holds 1.23 electrons, and the two across it 1.29 each on average; Sb2's valence shell holds 1.52 s and 3.89 p electrons, of which the p orbital along the axis of Vzz holds 1.26 electrons, and the two across it 1.32 each on average. These counts move charge from anions to cations, so they compare only between sites with like neighbours, and to about 0.03 electron. In our tests an imbalance of under 0.2 electron followed the gradient poorly. In a few test crystals an s electron was worth about −19 mm/s of shift, and a p electron +1."]}, "run_times": {"this_property": ["r²SCAN single point with electric field gradients (16 atoms, 648 k-points): 19 s on 16 vCPUs (AMD EPYC).", "r²SCAN single point with electric field gradients (16 atoms, 320 k-points): 57 s on 4 vCPUs (AMD EPYC).", "r²SCAN single point (16 atoms, 320 k-points): 82 s on 4 vCPUs (AMD EPYC).", "Together these used 14 vCPU-minutes."]}}